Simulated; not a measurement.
{"material": "amorphous Hf₅₀Si₂₃Lu₁₆Al₁₁ oxide", "nominal_atomic_percent": {"Al": 3.84, "Hf": 17.45, "Lu": 5.58, "O": 65.1, "Si": 8.03}, "how_its_cells_were_made": "The learned potential PET-MAD-S 1.6 cooled 6 melts of about 101 atoms (starting temperature 4300 to 4500 K) at 95 to 99 K/ps, with its pressure corrected to DFT's, to 45% of their starting temperature, and then to 300 K in a few ps. VASP, in r²SCAN+rVV10 without spin, then relaxed each glass's atoms and volume at 0 K. Springs kept the hot anions from pairing. So fast a quench leaves more disorder than a real glass has, and the composition may really crystallise or unmix.", "cell": "Number 1 of 6. One cell's values scatter about the glass's.", "atoms_in_the_cell": {"Al": 4, "Hf": 18, "Lu": 6, "O": 67, "Si": 8}, "structure": {"method": "A learned potential's quench, last relaxed in r²SCAN+rVV10 by our DFT code.", "cubic_cell_side_angstrom": 11.126, "positions_angstrom": {"Al": [[3.24, 6.09, 7.11], [9.47, 5.29, 7.93], [1.29, 3.73, 7.65], [8.38, 8.4, 0.58]], "Hf": [[5.61, 2.63, 3.29], [2.88, 3.53, 4.89], [1.48, 0.98, 9.95], [9.21, 11.12, 4.6], [6.41, 0.4, 6.16], [8.76, 5.41, 2.64], [5.89, 5.77, 4.53], [7.92, 3.35, 5.78], [2.17, 3.88, 11.06], [6.72, 8.42, 3.26], [4.82, 8.72, 5.64], [6.24, 4.99, 8.19], [6.01, 10.8, 0.75], [1.02, 9.57, 4.94], [5.0, 8.03, 9.22], [2.62, 0.62, 6.73], [2.89, 6.95, 3.75], [8.67, 8.19, 5.93]], "Lu": [[0.07, 6.12, 5.61], [3.89, 10.98, 3.61], [8.45, 2.1, 1.76], [10.4, 8.25, 2.71], [0.86, 1.13, 2.69], [10.38, 10.4, 8.07]], "O": [[4.92, 7.48, 3.57], [0.88, 2.69, 6.26], [6.06, 0.79, 8.06], [5.82, 9.93, 4.26], [2.09, 5.84, 10.78], [0.43, 8.86, 8.72], [1.78, 7.08, 7.13], [9.05, 7.03, 1.39], [2.22, 8.26, 0.9], [6.12, 3.82, 9.78], [3.1, 8.99, 4.51], [6.2, 4.65, 6.24], [4.02, 3.5, 0.21], [1.13, 7.88, 3.62], [1.14, 3.12, 3.8], [4.4, 10.89, 5.96], [1.96, 5.45, 4.68], [4.5, 6.08, 8.35], [11.11, 4.86, 7.62], [2.15, 10.59, 2.29], [7.92, 1.07, 3.46], [9.47, 3.88, 1.73], [8.17, 4.11, 7.74], [6.86, 6.85, 8.46], [10.04, 6.31, 3.76], [9.25, 6.35, 9.3], [10.54, 0.26, 10.11], [6.42, 3.09, 1.27], [10.23, 0.91, 1.47], [5.54, 0.83, 2.27], [2.32, 10.6, 10.83], [4.54, 4.4, 3.94], [4.46, 7.21, 11.02], [8.35, 1.48, 6.17], [3.1, 8.39, 8.93], [7.34, 4.14, 3.88], [9.76, 9.49, 0.75], [4.15, 6.67, 5.7], [2.7, 4.47, 6.95], [7.06, 9.21, 1.46], [1.93, 0.33, 4.79], [8.81, 8.69, 7.94], [1.68, 3.1, 9.3], [10.42, 1.6, 4.21], [5.39, 8.92, 7.48], [3.07, 6.07, 1.97], [9.89, 3.92, 5.21], [5.42, 1.4, 10.59], [7.63, 8.38, 10.19], [7.87, 10.16, 5.98], [4.34, 9.82, 1.42], [3.47, 0.78, 8.81], [7.01, 6.42, 2.93], [0.99, 0.68, 8.07], [10.69, 8.2, 5.63], [1.44, 2.15, 0.63], [8.05, 0.38, 0.26], [5.29, 10.16, 9.98], [10.62, 10.68, 6.03], [2.07, 9.63, 6.82], [3.69, 2.07, 3.53], [9.09, 6.31, 6.52], [10.84, 10.26, 3.48], [6.12, 2.14, 5.16], [3.51, 2.25, 6.26], [8.63, 8.93, 3.88], [6.75, 7.59, 5.34]], "Si": [[8.27, 7.56, 8.96], [11.08, 2.86, 4.92], [5.54, 3.02, 11.04], [1.79, 8.49, 7.99], [5.01, 0.47, 9.22], [9.66, 11.06, 0.32], [2.75, 9.79, 1.01], [3.02, 6.85, 0.54]]}}, "density": {"method": "The volume that VASP's r²SCAN+rVV10 gave after the learned potential's quench.", "known_error": "It was 4% from the measured density (root mean square) in 45 oxide glasses and dense films.", "g_per_cm3": 6.83}, "thermal_conductivity": {"method": "Calculated by the harmonic theory of Allen and Feldman, in r²SCAN+rVV10 without spin, by our plane-wave PAW DFT code. That relaxed the cell's atoms again at its volume, to 0.003 eV/Å, and found its force constants by perturbation theory, at 500 eV and Γ. They were interpolated to 4×4×4 wavevectors, with the long-ranged forces of the Born charges. A mode's diffusivity sums its couplings to the others by the heat flux, and we gave that sum's delta function a Gaussian's standard deviation of 1.2 meV, which is four spacings of the lower half of the modes. The modes have Bose–Einstein statistics, and the structure is frozen at every temperature. Anharmonicity, the long free paths of sound waves, any electrons' heat and a film's interfaces are left out.", "known_error": "It usually reads low, and it failed its check on films. For about 55 bulk oxide glasses at room temperature, it gave a median 0.8 of the measured value, and 0.65 to 1.1 for eight in ten. About a quarter of those were measured as diffusivities, which we multiplied by our own heat capacities. For 19 oxide and nitride films the median was 0.8 too, but that range was 0.5 to 1.6, and it predicted the changes between one laboratory's films no better than assuming none. In–Zn and In–Ga–Zn oxides read 0.45 to 0.75, and no oxide of Hf or Zr could be checked. Other temperatures are nearly unchecked, and the cold values can be much lower still, as Si₃N₄'s was at 100 K.", "at_300_k_w_per_m_k": 0.636, "along_x_y_and_z_at_300_k_w_per_m_k": [0.666, 0.692, 0.552], "by_temperature_w_per_m_k": {"100 K": 0.322, "150 K": 0.436, "200 K": 0.524, "250 K": 0.589, "300 K": 0.636, "400 K": 0.699, "500 K": 0.735, "600 K": 0.758}}, "dielectric_response": {"method": "Perturbation theory in r²SCAN+rVV10 by our DFT code, on a shifted 2×2×2 mesh, with the ions' part from the harmonic modes at Γ. One soft mode can dominate that part in a cell.", "known_error": "These weren't themselves checked against measurements. In 356 oxide cells both constants were a median 2% above those of a method in VASP, whose static constant erred by about 25% against measured oxides. That one was 1.6 to 1.8 times too high for five of nine films with much La or Zr, and only 0.4 to 0.6 of the four highest measured constants, those of Nb₂O₅, SrTa₂O₆, LaLuO₃ and a bismuth borate.", "electronic_dielectric_constant": 3.42, "static_dielectric_constant": 12.3, "mean_born_charges_e": {"Al": 2.78, "Hf": 4.62, "Lu": 3.57, "O": -2.14, "Si": 3.47}}, "run_times": ["r²SCAN+rVV10 relaxation, perturbation theory with a field and Allen–Feldman sums in our DFT code (103 atoms): 901 s on 16 vCPUs (AMD EPYC)."]}